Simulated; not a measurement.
{"formula": "C20H16", "space_group": "P-1", "property": "relaxed structure and formation energy", "method": {"name": "r²SCAN+rVV10", "program": "dft", "known_error": "On molecular and organic crystals with hydrogen in our tests, none with a Hubbard U, it put 14 formation energies 0.1 eV per atom below their measured enthalpies, and made volumes 5% too small, on average. Its competing phases and elements may have used any of our builds. Put on one zero, their energies agreed within 0.13 meV per atom in nine of ten, but about one magnetic run in fifty ended in another state."}, "notes": ["The hull is built from a list of measured and predicted phases of these elements, in the same method. Most of those were relaxed by a learned potential and then loosely by DFT, which in a few left the potential's cell as it was.", "The formation energy leaves out zero-point energy, which matters with so much hydrogen.", "The cohesive energy is relative to free atoms, and not to free molecules.", "An organic compound can lie far above the hull and still keep, since its bonds change only over high barriers.", "The groups are judged by their atoms' distances, and leave out bonds to metals.", "A label such as C1 counts that element's sites, in the structure's order.", "The formation energy is relative to graphite and H₂ molecules.", "In a crystal of molecules, the gap in r²SCAN+rVV10 was typically 35 to 45% narrower than by G₀W₀ in our tests."], "structure": {"cell": {"a": 7.495, "b": 7.689, "c": 12.196, "alpha": 78.5, "beta": 72.27, "gamma": 74.22}, "sites": [["C", "2i", 0.0144, 0.1269, 0.1478], ["C", "2i", 0.0164, 0.7496, 0.5816], ["C", "2i", 0.0463, 0.2556, 0.5138], ["C", "2i", 0.0556, 0.124, 0.2366], ["C", "2i", 0.1008, 0.1242, 0.3413], ["C", "2i", 0.1905, 0.1172, 0.5467], ["C", "2i", 0.2018, 0.6272, 0.2014], ["C", "2i", 0.217, 0.654, 0.5878], ["C", "2i", 0.2148, 0.5156, 0.0192], ["C", "2i", 0.2469, 0.9855, 0.375], ["C", "2i", 0.2467, 0.6454, 0.0714], ["C", "2i", 0.2772, 0.9685, 0.4841], ["C", "2i", 0.2808, 0.2006, 0.831], ["C", "2i", 0.3004, 0.3311, 0.8635], ["C", "2i", 0.3192, 0.4826, 0.9058], ["C", "2i", 0.3528, 0.769, 0.9998], ["C", "2i", 0.3633, 0.7863, 0.5416], ["C", "2i", 0.3727, 0.4949, 0.2515], ["C", "2i", 0.4572, 0.7369, 0.8872], ["C", "2i", 0.4588, 0.5828, 0.8427], ["H", "2i", 0.0336, 0.641, 0.4295], ["H", "2i", 0.0202, 0.8636, 0.9321], ["H", "2i", 0.0734, 0.5719, 0.2402], ["H", "2i", 0.1238, 0.4244, 0.0705], ["H", "2i", 0.1709, 0.7609, 0.2295], ["H", "2i", 0.2218, 0.5955, 0.6765], ["H", "2i", 0.2208, 0.1151, 0.6284], ["H", "2i", 0.2678, 0.5424, 0.5347], ["H", "2i", 0.2611, 0.083, 0.8065], ["H", "2i", 0.3233, 0.8799, 0.3193], ["H", "2i", 0.3157, 0.385, 0.3115], ["H", "2i", 0.3705, 0.8796, 0.0358], ["H", "2i", 0.4073, 0.8057, 0.615], ["H", "2i", 0.4167, 0.5717, 0.3012], ["H", "2i", 0.443, 0.1784, 0.162], ["H", "2i", 0.4915, 0.7169, 0.4815]], "relaxed_in": "r²SCAN+rVV10", "before_relaxation": {"source": "a measured one from the Crystallography Open Database", "space_group": "P-1", "cell": {"a": 7.632, "b": 7.818, "c": 12.445, "alpha": 78.12, "beta": 72.34, "gamma": 73.97}, "sites": [["C", "2i", 0.0126, 0.1286, 0.1522], ["C", "2i", 0.0161, 0.7531, 0.5809], ["C", "2i", 0.0475, 0.2496, 0.5128], ["C", "2i", 0.0521, 0.1256, 0.2384], ["C", "2i", 0.0982, 0.1239, 0.3428], ["C", "2i", 0.1903, 0.1117, 0.5441], ["C", "2i", 0.2041, 0.6246, 0.1976], ["C", "2i", 0.2155, 0.6567, 0.5865], ["C", "2i", 0.2191, 0.5155, 0.0172], ["C", "2i", 0.2425, 0.9855, 0.375], ["C", "2i", 0.2494, 0.6433, 0.0691], ["C", "2i", 0.2744, 0.9663, 0.4821], ["C", "2i", 0.2855, 0.2093, 0.8297], ["C", "2i", 0.3044, 0.3346, 0.8626], ["C", "2i", 0.3232, 0.4842, 0.9059], ["C", "2i", 0.354, 0.7658, 0.9993], ["C", "2i", 0.3605, 0.7838, 0.5376], ["C", "2i", 0.3711, 0.4935, 0.2475], ["C", "2i", 0.4584, 0.7348, 0.8889], ["C", "2i", 0.4608, 0.5828, 0.845], ["H", "2i", 0.0077, 0.6527, 0.444], ["H", "2i", 0.02, 0.867, 0.9182], ["H", "2i", 0.0882, 0.5781, 0.231], ["H", "2i", 0.1268, 0.4487, 0.0578], ["H", "2i", 0.1782, 0.7447, 0.221], ["H", "2i", 0.215, 0.6086, 0.6667], ["H", "2i", 0.231, 0.1163, 0.6082], ["H", "2i", 0.2586, 0.5537, 0.5426], ["H", "2i", 0.27, 0.108, 0.8048], ["H", "2i", 0.3195, 0.9037, 0.3232], ["H", "2i", 0.3229, 0.3935, 0.3005], ["H", "2i", 0.3537, 0.8701, 0.0272], ["H", "2i", 0.406, 0.8002, 0.6005], ["H", "2i", 0.4122, 0.5604, 0.2913], ["H", "2i", 0.4707, 0.1816, 0.1573], ["H", "2i", 0.471, 0.7245, 0.481]]}}, "values": {"formation_energy_eV_per_atom": 0.134, "energy_above_hull_meV_per_atom": 277, "cohesive_energy_eV_per_atom": 5.19, "band_gap_eV": 3.02, "gap_is_direct": false, "least_direct_gap_eV": 3.03, "density_g_per_cm3": 1.33, "volume_Å3_per_atom": 8.87, "magnetic_order": "none", "covalent_groups_of_non_metals_per_formula_unit": {"C20H16": 1}, "dimensions_of_bonding": 0, "is_polar": false, "nearest_neighbours_Å": {"C–H": 1.07, "C–C": 1.21}, "neighbours": {"C1 and C13": "1 H at 1.07 Å and 1 C at 1.21 Å", "C2, C5, C11, C12, C15 and C20": "3 C at 1.39 to 1.50 Å", "C3, C6, C9, C10, C16 and C19": "1 H at 1.08 to 1.09 Å and 2 C at 1.39 to 1.40 Å (C–C–C 120 to 121°)", "C4 and C14": "2 C (1 at 1.21 and 1 at 1.42 Å) (178 to 179° apart)", "C7, C8, C17 and C18": "2 H at 1.09 Å (107 to 108° apart) and 2 C at 1.50 to 1.60 Å (C–C–C 112 to 113°)", "H1, H2, H3, H4, H5, H6, H7, H8, H9, H10, H11, H12, H13, H14, H15 and H16": "1 C at 1.07 to 1.09 Å"}, "lowest_mixture_of_other_formulas": [{"formula": "CH4", "space_group": "I-43m", "share_of_atoms": 0.556, "formation_energy_eV_per_atom": -0.258, "structure_is_from": "the Materials Project"}, {"formula": "C", "share_of_atoms": 0.444}], "energy_above_that_mixture_meV_per_atom": 277}, "measured": ["Measured at 143 K: a = 7.632 Å, b = 7.818 Å, c = 12.445 Å, α = 78.12°, β = 72.34° and γ = 73.97° (Jones et al., Acta Crystallographica C, 2007; COD 2016094). The relaxed volume is 5.2% smaller. In the measured cell, the relaxed fractional coordinates put every atom but H within 0.09 Å of its measured place, and every H within 0.24 Å. A measured place of H is often rough, above all where it was found with X-rays, which hardly see H and put it too near the atom that it is bonded to.", "Measured: volume 9.36 Å³/atom (143 K, diffraction)."], "notes_on_the_results": {"notes": ["DFT reaches this structure both by itself and after a learned potential has taken the relaxation's first steps. No distortion of lower symmetry was looked for, except any that an order of spins or orbitals brings, so the crystal may be unstable against one.", "Its volume ends 5% smaller than in the measured structure from which it began. The calculation leaves out thermal and zero-point expansion.", "The strongest bonds, judged by their lengths, form separate C₂₀H₁₆ groups, and the shortest contact between those is H–H at 2.24 Å. Between atoms other than H it is C–C at 3.43 Å.", "No other structure of this formula was found to lie lower.", "No moments survive from a start with parallel spins.", "The band gap is indirect, from the zone-boundary point k = (0.5, 0, 0.5) to a point near k = (0.3, 0.15, 0.35). At their nearest, the two edges' k-points lie 0.25 Å⁻¹ apart. The least direct gap lies at the zone-boundary point k = (0.5, 0, 0.5). Here k is in the reciprocal axes of the conventional cell."]}, "run_times": {"relaxation_and_ground_state": ["The learned potential PET-MAD, first guess at the structure, which DFT may not use (72 atoms): 74 s on 4 vCPUs (AMD EPYC).", "r²SCAN+rVV10 single point, 2 runs (72 atoms, 18 k-points, spin-polarised): 11 to 16 s each on 16 vCPUs (AMD EPYC).", "r²SCAN+rVV10 relaxation, 4 runs (72 atoms): from 7 s (12 k-points, 5 steps) to 39 s (75 k-points, 2 steps) on 16 vCPUs, summing to 89 s.", "r²SCAN+rVV10 single point with band energies, 3 runs (72 atoms, 18 k-points): from 17 s (bands at 30 k-points) to 32 s (bands at 47 k-points) on 16 vCPUs, summing to 77 s.", "Together these used 56 vCPU-minutes."]}}